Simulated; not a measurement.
{"formula": "GdPt", "space_group": "Pnma", "property": "relaxed structure and ground state", "method": {"name": "revPBE+D3", "program": "dft", "in_general": "The crystal is relaxed with density functional theory in a plane-wave PAW code, using revPBE+D3, with spin. That is revPBE, a GGA functional, with the D3(BJ) correction for dispersion forces. DFT starts from a learned potential's guess (PET-MAD or PET-OMat) where that lies near the starting structure, and from the starting structure too where the guess goes far. A few collinear magnetic orders are tried wherever a moment survives, and the relaxation keeps the starting symmetry unless such an order lowers it. All this is at 0 K, for perfectly ordered crystals, without zero-point energy, spin–orbit coupling or a Hubbard U."}, "values": {"volume_Å3_per_atom": 21.6, "density_g_per_cm3": 13.55, "formation_energy_eV_per_atom": -1.155, "band_gap_eV": 0.0, "magnetic_order": "antiferromagnetic", "net_spin_moment_μB_per_formula_unit": 0.0, "largest_atomic_spin_moment_μB": 6.94}, "structure": {"cell": {"a": 6.918, "b": 4.51, "c": 5.537}, "sites": [["Gd", "4c", 0.1816, 0.25, 0.1433], ["Pt", "4c", 0.044, 0.25, 0.6586]], "relaxed_in": "revPBE+D3", "starting_structure": "a measured one from the Crystallography Open Database", "before_relaxation": {"space_group": "Pnma", "cell": {"a": 7.164, "b": 4.458, "c": 5.574}, "sites": [["Gd", "4c", 0.185, 0.25, 0.144], ["Pt", "4c", 0.04, 0.25, 0.653]]}}, "measured": ["Measured at an unlisted temperature: a = 7.164 Å, b = 4.458 Å and c = 5.574 Å (Acta Crystallographica 14, 946, 1961; COD 2310168). The relaxed volume is 3.0% smaller. In the measured cell, the relaxed fractional coordinates put every atom within 0.05 Å of its measured place. One Pt atom's 2 nearest Pt in the measured crystal lie at a mean of 2.86 Å, and in the relaxed one the same atoms lie at a mean of 2.92 Å. Either the calculation or the measurement may be at fault, since published coordinates are often much less sure than the cell."], "notes_on_the_results": {"notes": ["Relaxed GdPt: space group Pnma, 8 atoms in the primitive cell, 21.60 Å³ per atom, 13.55 g/cm³", "Neighbours: Gd has 7 Pt (1 at 2.85, 4 at 2.95 and 2 at 3.01 Å) and 8 Gd (2 at 3.66, 4 at 3.69 and 2 at 3.73 Å). Pt has 7 Gd (1 at 2.85, 4 at 2.95 and 2 at 3.01 Å) and 2 Pt at 2.92 Å.", "Formation energy: −1.155 eV per atom, from hcp Gd (space group P6_3/mmc, antiferromagnetic in revPBE+D3, unlike the real metal) and fcc Pt (space group Fm-3m).", "Magnetism: undecided, since the lowest states are too close to rank with confidence. One has a net moment of 3.6 μB per formula unit, and the results here are for another, which is antiferromagnetic, with no net moment. Spins are parallel out to 3.66 Å, and opposed in all of the Gd–Gd pairs at 3.69 Å and in all at 3.73 Å. The spins form alternating (010) layers, 2.3 Å apart. The moments within atomic spheres, whose radii are about 0.4 of each atom's shortest bond and so grow with it, are Gd ±6.94 μB.", "This is the lowest state found from 13 collinear starts. On the structure relaxed from parallel spins, rougher runs with fewer k-points give the states these energies in meV per Gd, by the share of Gd–Gd pairs that are opposed: this order (none at 3.67 Å, all at 3.69 Å and none at 5.54 Å), −1.3; all at 3.67 Å, all at 3.69 Å and none at 5.54 Å, −1.0; half at 3.67 Å, half at 3.69 Å and all at 5.54 Å, −1.0; all at 3.67 Å, half at 3.69 Å and none at 5.54 Å, −0.1; parallel, 0. With each relaxed and with the full k-points, this state lies 4.2 meV per Gd below parallel spins. The list leaves out further states, from +0.1 up.", "Band gap (revPBE+D3): none, so it is a metal. The density of states at the Fermi level, averaged over about 0.1 eV, is 0.58 per eV per atom."]}, "run_times": {"this_calculation": ["revPBE+D3 single point, 9 runs (8 atoms, spin-polarised): from 11 s (48 k-points) to 50 s (480 k-points) on 4 vCPUs, summing to 3.5 min.", "revPBE+D3 single point, 9 runs (spin-polarised): from 7 s to 22 s (both of those: 16 atoms, 90 k-points, light settings) on 16 vCPUs, summing to 2.2 min.", "revPBE+D3 relaxation, 3 runs (8 atoms, spin-polarised): from 12 s (200 k-points, 7 steps) to 38 s (480 k-points, 4 steps) on 16 vCPUs (AMD EPYC), summing to 71 s.", "revPBE+D3 single point with band energies (8 atoms, 480 k-points, bands at 240 k-points, spin-polarised): 23 s on 16 vCPUs (AMD EPYC).", "s-dftd3, D3 dispersion energies at several volumes (8 atoms): 1 s on 4 vCPUs (AMD EPYC).", "Together these used 74 vCPU-minutes."]}}